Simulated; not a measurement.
{"formula": "Mn2Fe3Sn(PO4)6", "space_group": "P1", "property": "Bader charges", "method": {"name": "r²SCAN+U (U = 1.7 eV on Mn and 2.5 eV on Fe), with Bader's analysis of the density", "program": "our DFT code", "known_error": "In our tests on over 100 crystals, our DFT code's and VASP's mean charges of an element differed by 0.01 e in the median, and by about 0.3 e at most, in perchlorates, where our DFT code's match a calculation with all the electrons."}, "notes": ["Sites are numbered by element in the order of the structure's list, and are given only where an element's atoms differ by 0.05 e or more.", "A Bader charge is not an oxidation state: in a salt it's usually smaller, and in an alloy it also counts how the atoms share the space.", "Our own script averages the atoms' charges, and gives any maximum of the density on a bond between two like atoms of a non-metal or metalloid to those atoms.", "Electrons between the atoms, as in an electride, count as an atom's unless the density has a maximum there.", "The values leave out spin–orbit coupling.", "The remaining notes are on the crystal's structure and ground state.", "r²SCAN+U can choose the wrong magnetic order, or give one to a crystal that really has none.", "With a U, an order of the d orbitals can distort a crystal far more than it really does."], "caution": "The crystal's structure or ground state is in some doubt; see the notes after the results.", "structure": {"cell": {"a": 8.472, "b": 8.48, "c": 8.607, "alpha": 119.28, "beta": 90.91, "gamma": 119.09}, "sites": [["Mn", "1a", 0, 0, 0], ["Mn", "1a", 0.4939, 0.008, 0.5074], ["Fe", "1a", 0.143, 0.7032, 0.8492], ["Fe", "1a", 0.3567, 0.2958, 0.6493], ["Fe", "1a", 0.8553, 0.2967, 0.1513], ["Sn", "1a", 0.6412, 0.7133, 0.3555], ["P", "1a", 0.0439, 0.8, 0.2476], ["P", "1a", 0.2462, 0.5039, 0.4586], ["P", "1a", 0.4462, 0.2045, 0.9578], ["P", "1a", 0.5502, 0.7935, 0.0381], ["P", "1a", 0.7505, 0.4947, 0.5457], ["P", "1a", 0.9613, 0.2042, 0.7541], ["O", "1a", 0.0021, 0.4262, 0.8216], ["O", "1a", 0.0537, 0.8338, 0.0841], ["O", "1a", 0.0892, 0.3247, 0.2634], ["O", "1a", 0.1122, 0.1729, 0.6837], ["O", "1a", 0.1832, 0.6241, 0.6113], ["O", "1a", 0.2386, 0.9728, 0.4058], ["O", "1a", 0.2466, 0.029, 0.9428], ["O", "1a", 0.3188, 0.3964, 0.5061], ["O", "1a", 0.3941, 0.8183, 0.9922], ["O", "1a", 0.4078, 0.6864, 0.4406], ["O", "1a", 0.4338, 0.1694, 0.7642], ["O", "1a", 0.477, 0.4215, 0.1099], ["O", "1a", 0.5133, 0.5741, 0.8912], ["O", "1a", 0.5634, 0.8361, 0.2379], ["O", "1a", 0.588, 0.3177, 0.5623], ["O", "1a", 0.6056, 0.1869, 0.01], ["O", "1a", 0.6841, 0.6144, 0.5067], ["O", "1a", 0.751, 0.97, 0.0557], ["O", "1a", 0.76, 0.0307, 0.5964], ["O", "1a", 0.8128, 0.3796, 0.3886], ["O", "1a", 0.8899, 0.8335, 0.313], ["O", "1a", 0.9096, 0.6749, 0.7393], ["O", "1a", 0.9479, 0.167, 0.9158], ["O", "1a", 0.994, 0.5745, 0.1804]], "relaxed_in": "r²SCAN+U (U = 1.7 eV on Mn and 2.5 eV on Fe)", "starting_structure": "a calculated one from the Materials Project"}, "values": {"mean_charges_e": {"Mn": 1.77, "Fe": 2.06, "Sn": 2.75, "P": 3.9, "O": -1.5}, "charges_of_unlike_sites_e": {"Mn1": 1.87, "Mn2": 1.67, "O1": -1.49, "O2": -1.46, "O3": -1.51, "O4": -1.5, "O5": -1.49, "O6": -1.52, "O7": -1.45, "O8": -1.5, "O9": -1.49, "O10": -1.5, "O11": -1.52, "O12": -1.51, "O13": -1.5, "O14": -1.51, "O15": -1.51, "O16": -1.49, "O17": -1.51, "O18": -1.46, "O19": -1.51, "O20": -1.49, "O21": -1.51, "O22": -1.51, "O23": -1.46, "O24": -1.49}, "mean_basin_volumes_Å3": {"Mn": 10.6, "Fe": 7.6, "Sn": 9.5, "P": 2.8, "O": 15.4}}, "ground_state": {"method": "r²SCAN+U", "program": "our DFT code", "energy_above_hull_meV_per_atom": 30, "magnetic_order": "ferrimagnetic", "kind_of_order_is_decided_in_this_method": false}, "notes_on_the_results": {"notes": ["The remaining notes are on the crystal's structure and ground state.", "The crystal's relaxation began in space group R3 with 36 atoms in the primitive cell, and didn't keep that symmetry.", "The magnetic order is undecided, since the lowest states are too close to rank with confidence.", "The ground state's Fermi level lies about 0.2 eV below a gap of about 2.2 eV, with 1 hole between them for every 36 atoms. A functional without exact exchange, or a high symmetry, can spread out a carrier that the real crystal traps.", "The crystal comes out as a metal with its U, which suits insulators: a U favours moments, and an order of charges or orbitals that would open a gap can be missed."]}, "run_times": {"this_property": ["Our DFT code, r²SCAN+U single point with Bader charges (72 atoms, 108 k-points, spin-polarised): 17 min on 32 vCPUs (AMD EPYC)."]}}